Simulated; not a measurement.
{"formula": "Co21Ga2B6", "space_group": "Fm-3m", "property": "magnetic ground state among collinear orders", "method": {"name": "r²SCAN", "program": "dft", "known_error": "On metals of V to Ni other than oxides and halides in our tests, it told rightly whether a magnet has a net moment or is an antiferromagnet in 82 of 96, made strong magnets' net moments 14% too large on average, and gave moments to 13 of 22 that have no magnetic order."}, "notes": ["The moments are spins alone, and a site's is that within a sphere whose radius is about 0.4 of its atom's shortest bond.", "A label such as Co1 counts that element's sites, in the structure's order.", "Moments that are too large can reverse the polarisation's sign, as they do in iron.", "r²SCAN puts the magnetic metals Cr, Fe and Co too low in energy beside many of their compounds, so one that has been made can seem unstable, most of all where that element is among its competing phases.", "In our tests r²SCAN made most magnetic metals' net moments too large, a few by over half. A weak moment can be several times too large, and even a large one may not be real."], "caution": "Some of these results are doubtful; see the notes after them.", "values": {"magnetic_order": "ferromagnetic", "kind_of_order_is_decided_in_this_method": true, "net_moment_μB_per_formula_unit": 25.96, "magnetisation_T": 1.08, "site_moments_μB": {"Co1": 2.09, "Co2": 0.87, "Co3": 1.6, "Ga": -0.05, "B": -0.09}, "spin_polarisation_at_fermi_level_percent": -59, "list_of_orders": [{"order": "parallel spins", "energy_meV_per_magnetic_atom": 0}, {"order": "spins opposed in none of the Co3–Co3 pairs at 2.34 Å, none of the Co2–Co2 pairs at 2.46 Å and all of the Co1–Co3 pairs at 2.50 Å", "energy_meV_per_magnetic_atom": 27}, {"order": "spins opposed in none of the Co3–Co3 pairs at 2.34 Å, half of the Co2–Co2 pairs at 2.46 Å and half of the Co1–Co3 pairs at 2.50 Å", "energy_meV_per_magnetic_atom": 77}]}, "structure": {"cell": {"a": 10.395}, "sites": [["Co", "4a", 0, 0, 0], ["Co", "32f", 0.3818, 0.3818, 0.3818], ["Co", "48h", 0, 0.1703, 0.1703], ["Ga", "8c", 0.25, 0.25, 0.25], ["B", "24e", 0.2779, 0, 0]], "relaxed_in": "r²SCAN", "starting_structure": "a calculated one from the Materials Project"}, "ground_state": {"method": "r²SCAN", "program": "dft", "energy_above_hull_meV_per_atom": 33}, "notes_on_the_results": {"notes": ["By their coarse meshes of k-points, the list's energies can be several meV off.", "The polarisation is averaged over about 0.1 eV, and is negative since it favours the minority spin.", "This is the lowest state found from 11 collinear starts. The list's distances and energies, per Co, are from rougher runs with fewer k-points, on the structure relaxed from parallel spins. With the two compared states relaxed and with the full k-points, the best other state lies 26 meV per Co higher. The list leaves out further states, from +88 up."]}}